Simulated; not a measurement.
{"formula": "AgInS2", "space_group": "I-42d", "property": "point defect", "of": {"defect": "N on S's site"}, "method": {"name": "r²SCAN supercell at one k-point, searched from several starting structures in PBEsol, corrected for its size, and set against HSE06's band edges, with the energies of the states that are stable or nearly so from a larger supercell of 96 atoms", "program": "VASP 6.6.1, with our DFT code for the band edges and the permittivity, and pydefect 0.10.1 for the correction", "known_error": "Twenty-four acceptors' levels were 0.26 eV from measured ones on average, and mostly too deep; formation energies were 0.5 eV off for Schottky and Frenkel pairs, nearly all in halides, and a like calculation of neutral oxygen vacancies was 0.8 eV off; those tests had no larger supercell, with which 21 acceptors' error fell from 0.22 to 0.16 eV."}, "notes": ["Charges from +1 to −1 were calculated, in a supercell of 48 atoms whose images lie 10.9 Å apart. There, at one mean-value k-point, away from Γ, VASP relaxed 17 defect structures with PBEsol, and then, with r²SCAN, the best at each charge that the defect held. A relaxation stops, often at its first step in the second functional, once it is predicted to gain under 4 meV more in the first or 8 meV in the second, and that gain is counted. One that runs out of steps may have up to 50 meV left. The size correction (after Kumagai and Oba) uses a static permittivity of 9.5 to 10.1 by axis.", "N₂ is taken as no richer than at 1000 K and 1 bar, and all else is at 0 K.", "Only the nearest neighbours are listed, so longer bonds may be left out.", "The remaining notes are on the crystal's structure and ground state.", "r²SCAN puts Cu's and Ag's filled d levels too high, so such a compound's gap is typically 0.6 to 1.1 eV too narrow, and can close."], "caution": "Some of these results are doubtful; see the notes after them.", "structure": {"cell": {"a": 5.897, "c": 11.328}, "sites": [["Ag", "4a", 0, 0, 0], ["In", "4b", 0, 0, 0.5], ["S", "8d", 0.2618, 0.25, 0.125]], "relaxed_in": "r²SCAN", "starting_structure": "a measured one from the Crystallography Open Database"}, "values": {"host_band_gap_eV": 1.47, "stable_charges": [0, -1], "transition_levels": [{"charges": "0/-1", "above_valence_band_eV": 0.75, "below_conduction_band_eV": 0.72}], "formation_energy_with_fermi_level_at_valence_band_top_eV": {"+1": 3.88, "0": 3.52, "-1": 4.26}, "formation_energy_with_fermi_level_in_mid_gap_eV": 3.52, "growth_for_these_energies": {"favours_the_defect": "most", "chemical_potentials_from_elements_at_0_K_eV": {"N": -1.03, "S": -0.69}, "in_equilibrium_with": ["elemental Ag", "N₂ gas at 1000 K and 1 bar", "solid AgIn₅S₈ from the Materials Project"]}, "unpaired_electrons": {"0": 1, "-1": 0}, "capture_of_a_carrier": {"charge_before": -1, "captures": "hole", "zero_phonon_line_eV": 0.75, "relaxation_energy_eV": 0.16, "mean_phonon_energy_meV": null, "huang_rhys_factor": null, "classical_barrier_to_nonradiative_capture_eV": null, "emission_peak_if_radiative_eV": 0.59, "emission_width_at_300_K_eV": 0.21}}, "ground_state": {"method": "r²SCAN", "program": "our DFT code", "energy_above_hull_meV_per_atom": 0, "magnetic_order": "none"}, "notes_on_the_results": {"notes": ["Aligned by the mean electrostatic potential, HSE06's valence-band top lies 0.47 eV below r²SCAN's, and its conduction-band bottom 0.18 eV above r²SCAN's, whose gap is 0.81 eV with the supercell's settings. Unless it is said below, a deep level stays put while those edges move, so its depth changes by that edge's shift.", "With r²SCAN, VASP also relaxed the states that are stable or nearly so in a larger supercell, of 96 atoms whose images lie 13.7 Å apart, and corrected them likewise. That changed their energies by +0.04 eV at +1, −0.07 eV at 0, −0.05 eV at 0 with the hole trapped and −0.01 eV at −1. The results include those changes, while the structures, the relaxation that follows a capture and any other state's energy are the first cell's. Counting from the valence-band top, the first cell alone gave (0/−1) at 0.69 eV.", "No positive state was found to be stable in the gap (though the crossing (+1/0) lies only 0.37 eV inside the valence band).", "At a charge of −1, it has 2 In at 2.09 Å and 2 Ag at 2.23 Å, where S had 2 In at 2.48 Å and 2 Ag at 2.56 Å. At a charge of 0, with one unpaired electron and 53% of the atoms' spin on one N and one Ag, it has 2 In at 2.13 Å and 2 Ag at 2.21 Å, where S had 2 In at 2.48 Å and 2 Ag at 2.56 Å.", "At a charge of +1 it or the atoms near it can rearrange, but the best such structure that was found misses being stable by 0.37 eV where it comes nearest: it has 1 S at 1.79 Å, 2 In at 2.13 to 2.18 Å and 1 Ag at 2.38 Å, where S had 2 In at 2.48 Å and 2 Ag at 2.56 Å (of which 1 Ag is now 4.32 Å away), and lies 1.3 Å off the site, and one S atom has moved 1.1 Å towards the defect's site.", "At a charge of −1 the defect can capture a hole from the valence-band top, which frees 0.75 eV. The atoms then move, by 2.4 amu^½ Å in mass-weighted distance, and give 0.16 eV to phonons, so the emission peaks at 0.59 eV. Of that relaxation, 0.08 eV is the correction for the cell's size, mostly for the ions' polarisation beyond it. The motion and its forces are only those within the cell. They relax too little within the cell for the phonons' energy to be told from noise, but by a classical estimate the band is 0.21 eV wide at half its height at 300 K. As it came, that energy is 26 meV, for a Huang–Rhys factor of 6.1, which is only for information. The two states' parabolas cross 0.55 eV up, which is the classical barrier to capture without light. Any error in HSE06's gap passes into these energies. With so little relaxation the barrier can't be told from noise either. In our tests in GaN, this method's emission peaks were 0.15 to 0.9 eV too low.", "At a charge of +1 at least one starting structure didn't settle, or rearranged the whole cell, and is left out."]}, "run_times": {"this_property": ["Our DFT code, r²SCAN single point (8 atoms, 75 k-points): 8 s on 4 vCPUs (Intel Xeon).", "Our DFT code, HSE06 single point with band energies (8 atoms, 75 k-points, bands at 2 k-points): 42 s on 16 vCPUs (AMD EPYC).", "Our DFT code, r²SCAN single point with band energies (8 atoms, 5×5×5 k-mesh, bands at 4 k-points): 10 s on 4 vCPUs (AMD EPYC).", "Our DFT code, r²SCAN DFPT Γ-point phonons, permittivity and Born charges with their ground state (8 atoms, 147 k-points, further k-points of its own for the field's response): 46 s on 16 vCPUs (Intel Xeon).", "pydefect, finite-size charge corrections, 25 runs: 1 to 4 s each on 4 vCPUs, summing to 50 s.", "Its runs, timed or not, include those on the perfect crystal, and any on an element, but not those behind its hull of competing phases."]}}